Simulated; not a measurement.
{"formula": "CaSbF5", "space_group": "P2_1/c", "property": "effective masses", "method": {"name": "r²SCAN without spin–orbit coupling or phonons, as the bare bands' conductivity masses, averaged over each edge's carriers at 300 K", "program": "The DFT code and BoltzTraP2 26.3.1", "known_error": "We have no test on bands as narrow as its holes', whose masses depend strongly on the functional, and whose real carriers often hop as small polarons, while in our tests the electrons' masses of 12 semiconductors were 8% off HSE06's."}, "notes": ["A carrier's mass is the harmonic mean over directions.", "The distance to the next band is the least at one k-point, among the states within 0.1 eV of the edge.", "Spin–orbit coupling on its heavy atoms can change the masses markedly.", "Coordinates of k are in the reciprocal axes of the conventional cell.", "The remaining notes are on the crystal's structure and ground state.", "The gap of a halide in r²SCAN is typically 25 to 35% too narrow, by our tests."], "caution": "The crystal's structure or ground state is in some doubt; see the notes after the results.", "values": {"electron_mass_mₑ": 0.95, "electron_masses_by_direction_mₑ": {"at 6° from the normal to the bc plane": 0.73, "at 6° from c": 1.1, "along b": 1.2}, "electron_density_of_states_mass_mₑ": 0.95, "effective_density_of_conduction_states_at_300_K_per_cm3": 2.3e+19, "conduction_bottom_at": "zone-boundary point k = (0.5, 0, 0)", "distance_to_the_next_conduction_band_eV": 0.31, "hole_mass_mₑ": 3.2, "hole_masses_by_direction_mₑ": {"at 2° from c": 2.1, "along b": 2.5, "at 2° from the normal to the bc plane": 20}, "hole_density_of_states_mass_mₑ": 5.2, "effective_density_of_valence_states_at_300_K_per_cm3": 3e+20, "valence_top_at": "near k = (0.26, 0, 0.02)", "distance_to_the_next_valence_band_eV": 0.04}, "structure": {"cell": {"a": 5.989, "b": 10.875, "c": 8.046, "beta": 129.18}, "sites": [["Ca", "4e", -0.0061, 0.0123, 0.2477], ["Sb", "4e", 0.4365, 0.748, 0.6577], ["F", "4e", 0.1459, 0.5989, 0.0607], ["F", "4e", 0.1655, 0.5922, 0.5933], ["F", "4e", 0.1413, 0.7335, 0.3415], ["F", "4e", 0.3889, 0.1156, 0.918], ["F", "4e", 0.4071, 0.1232, 0.4379]], "relaxed_in": "r²SCAN", "starting_structure": "a calculated one from the Alexandria database"}, "ground_state": {"method": "r²SCAN", "program": "dft", "energy_above_hull_meV_per_atom": 14, "magnetic_order": "none"}, "notes_on_the_results": {"notes": ["The remaining notes are on the crystal's structure and ground state.", "The crystal's relaxation moved far from the starting structure.", "Started from a learned potential's guess instead, DFT relaxes the crystal into another form, with space group Cmcm and 13.82 Å³ per atom, which is 3 meV per atom lower."]}, "run_times": {"this_property": ["r²SCAN single point with band energies, 6 runs (28 atoms, 36 k-points): from 10 s (bands at 12 k-points) to 38 s (bands at 320 k-points) on 16 vCPUs (AMD EPYC), summing to 2.4 min.", "r²SCAN single point with band energies (28 atoms, 36 k-points, bands at 1 k-point): 19 s on 4 vCPUs (AMD EPYC).", "BoltzTraP2, band interpolation and Boltzmann transport (28 atoms, 6 bands, 568 irreducible k-points): 21 s on 4 vCPUs (AMD EPYC).", "Together these used 41 vCPU-minutes."]}}